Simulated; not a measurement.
{"reaction": "Co(CO)2(NO)(PH3) → Co(CO)(NO)(PH3) + CO", "what": "Loss of CO from dicarbonyl(nitrosyl)(phosphine)cobalt as a neutral molecule, in the gas", "ligands": {"CO": "carbonyl", "NO": "nitrosyl", "PH3": "phosphine"}, "about": "Each species is calculated as one uncharged molecule in vacuum, in its lowest form found, whatever its form in a real solid, liquid or vapour. Molecules are chosen to fill series, and some have never been made.", "series": ["Loss of CO from Co(CO)2(NO)Z (Z neutral) as a neutral molecule, in the gas"], "method": {"program": "The DFT code, in Gaussian basis sets, with all electrons and scalar relativity (X2C).", "structures": "Shapes, conformers and spins were searched with the learned potential OrbMol-v2. The lowest few of each spin were then relaxed in PBE0-D3(BJ), which also gave the harmonic vibrations. That used x2c-TZVPPall on C and H, and the energies' basis on other atoms.", "energies": "Single points on those structures, each with a search for lower electronic states, in x2c-TZVPPall (quadruple zeta from K on) with added diffuse functions, and with no counterpoise correction. Open shells are unrestricted, and so is a singlet where that lowers it. Each species has the spin that is lowest in ωB97M-V, which is the main method. ωB97M(2) is a double hybrid. Its second-order term can fail badly for a partly filled d shell, above all in the first row.", "thermal_terms": "An ideal gas at 1 bar, of rigid rotors with PBE0-D3(BJ)'s unscaled harmonic vibrations. The entropy of modes under about 100 cm⁻¹ is damped by Grimme's formula. Only one conformer counts, so entropies and free energies of floppy molecules are rough. All the methods share these terms, and the spin–orbit shift.", "charges_and_bond_orders": "Intrinsic charges and spin populations come from the DFT code's own form of intrinsic atomic orbitals, and bond orders are Wiberg–Mayer indices in similar orbitals.", "spin_orbit_coupling": "Only degenerate radicals' first-order lowering is counted, from their PBE0 orbitals, or for a free atom from the DFT code's built-in PBE atom."}, "check_against_measurements": "On 25 measured binding enthalpies of neutral ligands (mostly CO on transition metals, and amines and ethers on group 13), ωB97M-V is off by a mean of 13 kJ/mol (12%), and misses the marks that were set beforehand. Its changes between like molecules are 52% off, and 23 of the 27 clear ones have the right sign. The other methods' mean errors are PBE0-D3(BJ) 14% (a miss), r²SCAN-D4 17% (a miss), ωB97M(2) 27% (a miss), CCSD(T) 9.9% on 18. CCSD(T)'s leaves out 2 cases with a free Cu atom or opposed spins, withheld by a rule made after this check showed that such values can be far off.", "check_of_the_search": "Of 139 random reactions that were searched again, with 2.5 times the effort and other random starts, 0 of 263 species and 2 of 32 saddles came out over 4 kJ/mol lower. The largest fall in a barrier was 41 kJ/mol (13%). The reaction enthalpies moved by a mean of 0.1 kJ/mol (0.04%). That leaves out 1 whose repeat hadn't ended.", "doubts": ["Some of these results are doubtful; see the notes after them."], "products_less_reactants": {"enthalpy_at_298_K_kJ_per_mol": {"ωB97M-V": 118.2, "PBE0-D3(BJ)": 148.3, "r²SCAN-D4": 201.3, "ωB97M(2)": 272.5}, "agreement": "The 4 values agree on its sign. They span 154 kJ/mol, or 130% of ωB97M-V's.", "no_value": {"CCSD(T)": "A species has opposed spins, which this run wasn't set up to hold."}, "its_parts_kJ_per_mol": {"ωB97M-V electronic energy": 126.5, "spin–orbit shift": 0.0, "PBE0-D3(BJ) zero-point energy": -11.9, "heating to 298 K": 3.5}, "PBE0-D3(BJ)_entropy_at_298_K_J_per_mol_K": 164, "ωB97M-V_Gibbs_energy_at_1_bar_kJ_per_mol": {"298 K": 69, "500 K": 35, "700 K": 1}, "D3(BJ)_dispersion's_part_of_PBE0's_value_kJ_per_mol": 8.8}, "the_broken_bond_in_PBE0-D3(BJ)": {"ligand": "CO", "distances_Å": {"Co–C": 1.787}, "bond_order": 0.72, "relaxed_force_constant_N_per_m": 248, "ligand's_intrinsic_charge_e": -0.21, "ligand's_Bader_charge_e": -0.19, "electronic_energy_to_part_the_unrelaxed_fragments_kJ_per_mol": 182, "their_relaxation_afterwards_kJ_per_mol": {"the rest": -25, "the ligand": -1}}, "ceilings_on_the_rate": {"method": "A rough ceiling, as no path was searched: the equilibrium constant, times the rate at which the two products would rejoin if every collision of hard spheres 5 Å across did so, and at most kT/h. A barrier to rejoining, a change of spin or the need to line up makes the real rate lower, perhaps by powers of ten. It's the forward rate alone, in the high-pressure limit, so a small molecule at a reactor's pressure can be far slower, and a surface far faster. The rates aren't checked against measurements, and an error of 10 kJ/mol changes one 8-fold at 300 °C. The methods share their entropies, whose error can be tenfold too, and isn't in the spread.", "200 °C": {"log10_of_the_rate_per_s": {"ωB97M-V": 5.5, "PBE0-D3(BJ)": 2.2, "r²SCAN-D4": -3.6, "ωB97M(2)": -11.5}, "spread_across_methods_in_powers_of_ten": 17.0, "in_ωB97M-V": {"set_by": "the products' parting", "ΔH_kJ_per_mol": 118, "log10_of_the_prefactor_of_exp(−ΔH/RT)_per_s": 18.5}}, "300 °C": {"log10_of_the_rate_per_s": {"ωB97M-V": 7.8, "PBE0-D3(BJ)": 5.1, "r²SCAN-D4": 0.2, "ωB97M(2)": -6.2}, "spread_across_methods_in_powers_of_ten": 14.1, "in_ωB97M-V": {"set_by": "the products' parting", "ΔH_kJ_per_mol": 117, "log10_of_the_prefactor_of_exp(−ΔH/RT)_per_s": 18.5}}, "400 °C": {"log10_of_the_rate_per_s": {"ωB97M-V": 9.4, "PBE0-D3(BJ)": 7.1, "r²SCAN-D4": 2.9, "ωB97M(2)": -2.6}, "spread_across_methods_in_powers_of_ten": 12.0, "in_ωB97M-V": {"set_by": "the products' parting", "ΔH_kJ_per_mol": 116, "log10_of_the_prefactor_of_exp(−ΔH/RT)_per_s": 18.4}}}, "species": [{"species": "Co(CO)2(NO)(PH3)", "name": "dicarbonyl(nitrosyl)(phosphine)cobalt", "formula": "C2H3CoNO3P", "spin": "singlet", "⟨S²⟩_in_ωB97M-V": 0.584, "starts_relaxed": {"by the learned potential": 16, "by DFT, until clearly higher": 2}, "in_PBE0-D3(BJ)": {"bonds_to_the_centre": [{"ligand": "CO", "count": 2, "distances_Å": {"Co–C": 1.787}, "bond_order": 0.72, "relaxed_force_constant_N_per_m": 248, "ligand's_intrinsic_charge_e": -0.21}, {"ligand": "NO", "count": 1, "distances_Å": {"Co–N": 1.649}, "bond_order": 1.03, "relaxed_force_constant_N_per_m": 318, "ligand's_intrinsic_charge_e": -0.31}, {"ligand": "PH3", "count": 1, "distances_Å": {"Co–P": 2.191}, "bond_order": 0.37, "relaxed_force_constant_N_per_m": 129, "ligand's_intrinsic_charge_e": 0.13}], "angles_degrees": {"C–Co–C": [102], "C–Co–N": [119], "C–Co–P": [101], "N–Co–P": [113]}, "centre's_charge_e": {"intrinsic": 0.6, "Bader": 0.59}, "centre's_intrinsic_spin_population": 0.86, "dipole_moment_D": 3.25, "highest_filled_level_eV": -6.53, "orbital_gap_eV": 4.99, "zero_point_energy_kJ_per_mol": 136.4, "entropy_at_298_K_J_per_mol_K": 426, "strongest_harmonic_infrared_bands_[cm⁻¹,km/mol]": [[1025, 192], [1905, 1261], [2104, 1058], [2145, 567], [2446, 108]], "atoms_Å": "Co 0.000 0.000 0.000; C -0.995 -1.443 -0.349; O -1.651 -2.350 -0.555; C -0.109 0.915 -1.531; O -0.197 1.516 -2.493; N -0.250 0.805 1.417; O -0.439 1.372 2.407; P 2.019 -0.835 -0.158; H 2.478 -1.405 -1.365; H 3.135 -0.003 0.075; H 2.413 -1.893 0.691"}}, {"species": "Co(CO)(NO)(PH3)", "name": "carbonyl(nitrosyl)(phosphine)cobalt", "formula": "CH3CoNO2P", "spin": "singlet", "⟨S²⟩_in_ωB97M-V": 1.136, "starts_relaxed": {"by the learned potential": 16, "by DFT, until clearly higher": 2}, "in_PBE0-D3(BJ)": {"bonds_to_the_centre": [{"ligand": "CO", "count": 1, "distances_Å": {"Co–C": 1.78}, "bond_order": 0.86, "relaxed_force_constant_N_per_m": 264, "ligand's_intrinsic_charge_e": -0.24}, {"ligand": "NO", "count": 1, "distances_Å": {"Co–N": 1.685}, "bond_order": 0.94, "relaxed_force_constant_N_per_m": 295, "ligand's_intrinsic_charge_e": -0.42}, {"ligand": "PH3", "count": 1, "distances_Å": {"Co–P": 2.216}, "bond_order": 0.42, "relaxed_force_constant_N_per_m": 116, "ligand's_intrinsic_charge_e": 0.1}], "angles_degrees": {"C–Co–N": [124], "C–Co–P": [107], "N–Co–P": [121]}, "centre's_charge_e": {"intrinsic": 0.56, "Bader": 0.62}, "centre's_intrinsic_spin_population": 1.4, "dipole_moment_D": 4.25, "highest_filled_level_eV": -5.86, "orbital_gap_eV": 3.71, "zero_point_energy_kJ_per_mol": 111.2, "entropy_at_298_K_J_per_mol_K": 393, "strongest_harmonic_infrared_bands_[cm⁻¹,km/mol]": [[446, 40], [1011, 166], [1849, 900], [2107, 998], [2434, 48]], "atoms_Å": "Co 0.000 0.000 0.000; C -1.350 -0.155 -1.149; O -2.223 -0.157 -1.884; N 0.039 1.121 1.257; O 0.028 1.953 2.080; P 1.846 -0.592 -1.074; H 2.011 -0.145 -2.402; H 3.127 -0.227 -0.603; H 2.140 -1.954 -1.317"}}, {"species": "CO", "name": "carbon monoxide", "formula": "CO", "smiles": "[C-]#[O+]", "spin": "singlet"}], "notes_on_the_results": {"doubts": ["Without the double hybrid the functionals' values of the reaction energy still span 83 kJ/mol, and no CCSD(T) decides between them.", "The reaction energy by ωB97M(2) lies 71 kJ/mol outside the range of ωB97M-V, PBE0-D3(BJ) and r²SCAN-D4. Either side may be wrong, as where one determinant describes a species badly.", "In ωB97M-V, Co(CO)2(NO)(PH3) is a mixture of spins (⟨S²⟩ is 0.58, against 0.00 for a pure singlet), and its energy isn't corrected for that.", "The DFT code warned of Co(CO)2(NO)(PH3) in r²SCAN-D4 (changed spin), so that method's value is less sure.", "In ωB97M-V, Co(CO)(NO)(PH3) is a mixture of spins (⟨S²⟩ is 1.14, against 0.00 for a pure singlet), and its energy isn't corrected for that."]}, "run_times": ["search over shapes, conformers and spins, with the learned potential OrbMol-v2, 3 runs (2 to 11 atoms): 11 to 66 s each on 4 vCPUs (AMD EPYC, Intel Xeon).", "PBE0-D3(BJ) relaxations and vibrations, in the DFT code (11 atoms): 810 s on 8 vCPUs (AMD EPYC).", "single points in four functionals, with PBE0's charges and bond orders, in the DFT code (11 atoms): 286 s on 8 vCPUs (AMD EPYC).", "PBE0-D3(BJ) relaxations and vibrations, in the DFT code, 2 runs (2 to 9 atoms): 6 to 1,106 s each on 4 vCPUs (AMD EPYC).", "single points in four functionals, with PBE0's charges and bond orders, in the DFT code, 2 runs (2 to 9 atoms): 9 to 354 s each on 4 vCPUs (AMD EPYC).", "CCSD(T) in a triple-zeta basis, and MP2 in a quadruple-zeta one, in the DFT code, 4 runs (9 to 11 atoms): 276 to 726 s each on 16 vCPUs (AMD EPYC, Intel Xeon).", "CCSD(T) in a triple-zeta basis, and MP2 in a quadruple-zeta one, in the DFT code (2 atoms): 3 s on 4 vCPUs (AMD EPYC).", "PBE0-D3(BJ) single points of the two unrelaxed fragments, in the DFT code (9 atoms): 71 s on 4 vCPUs (AMD EPYC)."]}